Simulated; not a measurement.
{"formula": "BaAgZnF7", "space_group": "P2_1/c", "property": "magnetic ground state among collinear orders", "method": {"name": "r²SCAN", "program": "dft", "known_error": "On insulators without a U in our tests, it told rightly whether a magnet has a net moment or is an antiferromagnet in 124 of 135, missed measured ordered moments by 0.4 μB on average, and gave an order to 9 of 22 that really have none. Its competing phases and elements may have used any of our builds. Put on one zero, their energies agreed within 0.13 meV per atom in nine of ten, but about one magnetic run in fifty ended in another state."}, "notes": ["The moments are spins alone, and a site's is that within a sphere whose radius is about 0.4 of its atom's shortest bond.", "A label such as F1 counts that element's sites, in the structure's order."], "caution": "Some of these results are doubtful; see the notes after them.", "structure": {"cell": {"a": 5.654, "b": 10.05, "c": 9.727, "beta": 92.89}, "sites": [["Ag", "4e", 0.1943, 0.1103, 0.3166], ["Ba", "4e", 0.264, 0.6795, 0.4966], ["Zn", "4e", 0.3083, 0.1052, 0.6925], ["F", "4e", 0.019, 0.2145, 0.7532], ["F", "4e", 0.1007, 0.0382, 0.1251], ["F", "4e", 0.1326, 0.5516, 0.1183], ["F", "4e", 0.2568, 0.2007, 0.5101], ["F", "4e", 0.3701, 0.5622, 0.8783], ["F", "4e", 0.3992, 0.0389, 0.8718], ["F", "4e", 0.4915, 0.2148, 0.2541]], "relaxed_in": "r²SCAN", "starting_structure": "a calculated one from the Materials Project"}, "values": {"magnetic_order": "antiferromagnetic", "kind_of_order_is_decided_in_this_method": true, "net_moment_μB_per_formula_unit": 0.0, "site_moments_μB": {"Ag": [0.94, -0.94], "F1": [0.17, -0.17], "F2": [0.19, -0.19], "F3": [0.16, -0.16], "F4": [0.12, -0.12], "F5": [0.15, -0.15], "F7": [0.15, -0.15]}, "list_of_orders": [{"order": "the ground state's order (spins opposed in all of the Ag–Ag pairs at 4.82 Å, all at 5.32 Å, half at 5.61 Å, none at 5.65 Å and all at 6.27 Å)", "energy_meV_per_magnetic_atom": -5.1}, {"order": "spins opposed in none of the Ag–Ag pairs at 4.82 Å, all at 5.32 Å, half at 5.61 Å, all at 5.65 Å and half at 6.27 Å", "energy_meV_per_magnetic_atom": -4.2}, {"order": "spins opposed in all of the Ag–Ag pairs at 4.82 Å, none at 5.32 Å, half at 5.61 Å, all at 5.65 Å and all at 6.27 Å", "energy_meV_per_magnetic_atom": -4.2}, {"order": "spins opposed in none of the Ag–Ag pairs at 4.82 Å, none at 5.32 Å, half at 5.61 Å, none at 5.65 Å and half at 6.27 Å", "energy_meV_per_magnetic_atom": -4.1}, {"order": "parallel spins", "energy_meV_per_magnetic_atom": 0}]}, "ground_state": {"method": "r²SCAN", "program": "dft", "energy_above_hull_meV_per_atom": 22}, "notes_on_the_results": {"notes": ["By their coarse meshes of k-points, the list's energies can be several meV off.", "Spins are opposed in all of the Ag–Ag pairs at 4.82 Å and in all at 5.32 Å. The spins form alternating (100) layers, 2.2 to 3.5 Å apart.", "This is the lowest state found from 14 collinear starts. The list's distances and energies, per Ag, are from rougher runs with fewer k-points, on the structure relaxed from parallel spins. With the full k-points, and relaxed only where that promised a gain, this state lies 5.1 meV per Ag below parallel spins. Relaxing this order promised next to no gain, so its structure is the one to which the parallel start relaxed. The list leaves out further states, from −2.6 up.", "Without a U, the gap in r²SCAN of a compound with moments on an open d shell can be several times too narrow."]}}